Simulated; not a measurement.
{"fragment": "AlH(CH3)", "formula": "AlCH4", "covered_by": "Cl*, 6 in the cell, or 5.6 a nm²", "face": "RuAl(100)", "about": "Part of a network of reactions for the thermal atomic layer deposition of RuAl on itself. The slab was cut from the crystal at rev-vdW-DF2's lattice (a = 2.993 Å), and is 8.8 Å thick, with its lowest 57% of atoms held and Al outermost. In rev-vdW-DF2 it had the lowest surface energy of 8 endings of 5 low-index faces that aren't polar, each in its smallest cell, at chemical potentials midway between those of the film's equilibria with its two neighbouring solids. In rev-vdW-DF2's tests of this slab with Cl, CO and an adatom, a finer k-mesh than the energies' moved an energy of adsorption by up to 0.02 eV (0.9%), a wider cell (where the site was the same) by 0.02 eV (0.9%), and more held layers by 0.02 eV (1.2%), where the percentages are of those energies' mean size.", "method": "Plane-wave PAW DFT in our DFT code. rev-vdW-DF2 made the structures and vibrations, from starts that learned potentials proposed, and r²SCAN+rVV10, optB88-vdW and RPBE are single points on those structures. optB88-vdW is close kin to rev-vdW-DF2, so their agreement shows little. RPBE has no dispersion, so it binds large fragments too weakly, to the slab and to each other. A star marks what is adsorbed. Energies are electronic, with no zero-point energy unless they say so. PET-MAD ran with D3 dispersion. The slab is Al48Ru36, with its lowest 48 atoms held, in a cell of 1.07 nm² by 25 Å, with a dipole correction. Its k-mesh is 2×2 shifted for structures and 3×3 for energies, which are extrapolated from a Gaussian smearing of 0.2 eV. Each energy had a search for lower electronic states. rev-vdW-DF2's also tested for a magnet, and the other methods have spin only where it found one. In a bond or a structure the slab's atoms are marked (s) and the layer's (l), and z is from the slab's highest atom under the layer alone. Atoms count as bonded within 1.22 times the sum of their covalent radii plus 0.1 Å, and hollows of different stacking aren't told apart. Wavenumbers are with the slab held still, so by the reduced mass the stretch of a bond to one of its atoms is too low, by up to about half where that atom is much the lighter. The layer is held still too, so the stretch of a heavy atom's bond to one of its light atoms can be several times too low. The layer's copies are spectators, and whatever the equation names is added to them. Every structure has that same count, which stay whole on the slab but are arranged anew, and its energy is taken against the layer alone, as its own search arranged it, which needn't be the lowest way. What is added can squeeze the spectators into the rest of a small cell, which can cost more than on a wide face at this coverage. Only a metal atom that is added, bare or in a complex, may bond to spectators, and not if one of its ligands is their like. Any other bond to one counts as another species, and so as another step. Whether such a layer would form, or last at a process's temperature, isn't tested here.", "the_layer_alone_in_rev-vdW-DF2": {"copies_by_their_bonds": {"Cl to 1 Al": 3, "Cl to 2 Al": 3}}, "known_errors": ["Against 9 binding energies of H, O and small molecules on Ru, Rh and Ir, derived from measurements, the mean absolute error was 0.33 eV (29% of the mean size) in rev-vdW-DF2, 0.49 (43%) in r²SCAN+rVV10, 0.33 (29%) in optB88-vdW and 0.29 (25%) in RPBE. In rev-vdW-DF2, all of them were too strong. RPBE's error is mostly that of NH₃ and two alkanes, which it binds too weakly or not at all. In rev-vdW-DF2, 7 differences between them of over 0.2 eV (0.61 on average) were 25% off, and 100% had the right sign. So rev-vdW-DF2 missed our pass mark (0.2 eV and 25%, with differences under 50% off and 85% right in sign). Trends between faces are barely tested. No measured case had a halogen, a precursor or a large ligand, or was on Mo or a compound.", "In all 26 whole reactions that were checked against tabulated enthalpies (of metal halides, carbonyls and RuO₄), all four methods put the way from the gaseous precursor to the film too far uphill, by a mean 1.6 to 1.9 eV a molecule (47% to 57% of the mean size). Their spread doesn't show this error, and how it's shared among the steps is unknown.", "That check is of clean faces. Among spectators only two values were checked, water's binding among O on Ru and CO's barrier to burning among O on Rh (with 0.44 of a layer, against the measured 0.5), and the mean absolute error was 0.18 eV (20% of the mean size) in rev-vdW-DF2, 0.33 (37%) in r²SCAN+rVV10, 0.18 (21%) in optB88-vdW and 0.27 (30%) in RPBE. These are too few for a pass.", "A lower arrangement may exist. A fragment that is no step's reactant has seldom had such a start.", "Of 161 random states and tops on covered faces, a search twice as long from another seed found one lower by over 0.1 eV for 29 (18%), by 1.12 eV at most, and only a higher one for 25. It found one for 1 of the 2 that had none.", "In 14 random cases with no spin in the narrower cells, VASP's r²SCAN+rVV10 gave the saddles' heights over their two ends within 0.008 eV of this program's on average (1.0% of their mean size), and 0.04 eV at worst."], "search": "The learned potential PET-MAD relaxed 68 starts, and then 32 changes to the lowest. Some were set aside, as it broke up (7 starts). Another learned potential relaxed the lowest again. DFT relaxed 5 of the proposed structures.", "reaction": "Al(solid) + CH4(g) → AlH(CH3)*", "its_energy_eV": {"covered": {"rev-vdW-DF2": -0.77, "r²SCAN+rVV10": -0.97, "optB88-vdW": -0.91, "RPBE": -0.07, "range": "0.90 eV, 132% of their mean size (0.20 eV without RPBE)", "signs": "agree"}, "clean": {"rev-vdW-DF2": 0.2, "r²SCAN+rVV10": 0.22, "optB88-vdW": 0.05, "RPBE": 0.54}}, "rise_from_the_clean_face_eV": {"rev-vdW-DF2": -0.96, "r²SCAN+rVV10": -1.19, "optB88-vdW": -0.96, "RPBE": -0.61, "range": "0.58 eV, 62% of their mean size (0.23 eV without RPBE)", "signs": "agree"}, "in_rev-vdW-DF2": {"bonded": "Al to 4 Al and 1 Ru; H to 1 Al; Al to a spectator's Cl", "bonded_on_the_clean_face": "Al to 4 Al and 1 Ru; H to 1 Al", "bonds_to_the_slab_Å": {"Al1–Al(s)": [2.58, 2.8, 2.82, 3.04], "Al1–Ru(s)": [2.66], "H6–Al(s)": [1.73]}, "own_bonds_Å": {"Al1–C2": 1.97, "C2–H3": 1.11, "C2–H4": 1.1, "C2–H5": 1.1, "Al1–H6": 1.73}, "bader_charge_e": 0.58, "bader_charges_e": {"Al1": 2.1, "C2": -0.77, "H3": 0.01, "H4": 0.04, "H5": 0.04, "H6": -0.83}, "work_function_eV": {"the_layer_alone": 5.76, "with_it": 5.42}, "wavenumbers_cm-1": "91 129 143 203 228 301 598 621 636 691 1201 1342 1362 1385 1391 2899 2961 3008", "to_the_nearest_spectators_Å": ["Al1–Cl(l) 2.28", "H3–Cl(l) 2.97", "H5–Cl(l) 3.01"], "structure_Å": "Al1 0.00 0.00 1.49; C2 0.38 1.53 2.67; H3 -0.12 2.48 2.40; H4 -0.02 1.28 3.67; H5 1.46 1.74 2.76; H6 -1.70 -0.29 1.58; Ru(s) 0.31 -0.01 -1.16; Al(s) -0.12 2.21 -0.23; Al(s) 2.53 0.40 -0.15; Al(s) -1.96 -0.41 -0.13; Al(s) 0.74 -2.21 -0.10; Cl(l) 0.64 -2.05 2.26; Cl(l) -2.85 3.62 2.10; Cl(l) 4.05 3.13 2.12"}, "run_times": ["a search for a fragment's layers with the learned potential PET-MAD (104 atoms): 2,814 s on 16 vCPUs (AMD EPYC).", "anneals by molecular dynamics, and relaxations with a learned potential, and not DFT (90 atoms): 114 s on one shared H100.", "relaxations with a learned potential, and not DFT, 2 runs (90 to 96 atoms): 2 to 3 s each on one shared H100.", "rev-vdW-DF2 relaxation of a slab in our DFT code, 10 runs (90 to 96 atoms): 58 to 449 s each on 16 vCPUs (AMD EPYC, Intel Xeon).", "rev-vdW-DF2 single point on a slab in our DFT code, with a search for lower electronic states, 4 runs (90 to 96 atoms): 25 to 672 s each on 16 vCPUs (AMD EPYC, Intel Xeon).", "a search for a fragment's poses with the learned potential PET-MAD (90 atoms): 151 s on 16 vCPUs (AMD EPYC).", "a search for a fragment's poses among spectators with the learned potential PET-MAD (96 atoms): 421 s on 16 vCPUs (AMD EPYC).", "r²SCAN+rVV10 single point on a slab in our DFT code, with a search for lower electronic states, 2 runs (90 to 96 atoms): 144 to 163 s each on 16 vCPUs (AMD EPYC).", "optB88-vdW single point on a slab in our DFT code, with a search for lower electronic states, 2 runs (90 to 96 atoms): 51 to 56 s each on 16 vCPUs (AMD EPYC).", "RPBE single point on a slab in our DFT code, with a search for lower electronic states, 2 runs (90 to 96 atoms): 41 to 58 s each on 16 vCPUs (AMD EPYC).", "rev-vdW-DF2 force constants of an adsorbate by finite differences in our DFT code (96 atoms): 948 s on 16 vCPUs (AMD EPYC)."]}